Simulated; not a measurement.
{"formula": "BaSrMnS3", "space_group": "Pnma", "property": "relaxed structure and formation energy", "method": {"name": "r²SCAN+rVV10", "program": "dft"}, "notes": ["The hull is built from a list of measured and predicted phases of these elements, in the same method. Most of those were relaxed by a learned potential and then loosely by DFT, which in a few left the potential's cell as it was.", "In our tests the cohesive energies of 22 transition metals missed by 0.4 eV per atom on average, and a compound carries its elements' errors in proportion.", "A label such as S1 counts that element's sites, in the structure's order.", "Our list of phases has no other structure of this formula, so none was compared.", "Its gap is called direct or indirect in the zone of the magnetic cell, which is twice as large as the crystal's primitive cell and folds its bands.", "Without a U, the gap in r²SCAN+rVV10 of a compound with moments on an open d shell can be several times too narrow.", "r²SCAN+rVV10 can choose the wrong magnetic order, or give one to a crystal that really has none."], "values": {"formation_energy_eV_per_atom": -2.017, "energy_above_hull_meV_per_atom": 29, "cohesive_energy_eV_per_atom": 4.83, "band_gap_eV": 2.13, "gap_is_direct": true, "least_direct_gap_eV": 2.13, "density_g_per_cm3": 4.12, "volume_Å3_per_atom": 25.26, "magnetic_order": "antiferromagnetic", "kind_of_order_is_decided_in_this_method": true, "net_moment_μB_per_formula_unit": 0.0, "dimensions_of_bonding": 3, "is_polar": false, "nearest_neighbours_Å": {"Mn–S": 2.39, "Sr–S": 2.93, "Ba–S": 3.15}, "neighbours": {"Ba": "7 S at 3.15 to 3.24 Å [1 more S at 4.08 Å]", "Sr": "7 S at 2.93 to 3.33 Å", "Mn": "4 S (1 at 2.39, 1 at 2.41 and 2 at 2.45 Å) [MnS₄ tetrahedron, angles 104 to 122°]", "S1": "1 Mn at 2.41 Å, 1 Sr at 3.02 Å and 4 Ba (2 at 3.15 and 2 at 3.16 Å)", "S2": "1 Mn at 2.39 Å, 3 Sr (2 at 2.93 and 1 at 3.33 Å) and 2 Ba at 3.22 Å", "S3": "2 Mn at 2.45 Å (122° apart), 3 Sr (2 at 3.18 and 1 at 3.19 Å) and 1 Ba at 3.24 Å"}, "shortest_distances_of_other_pairs_Å": {"Sr–Mn": 3.55, "Ba–Mn": 3.59}, "lowest_mixture_of_other_formulas": [{"formula": "BaMnS2", "space_group": "Pnma", "share_of_atoms": 0.667, "formation_energy_eV_per_atom": -1.825, "structure_is_from": "the Materials Project"}, {"formula": "SrS", "space_group": "Fm-3m", "share_of_atoms": 0.333, "formation_energy_eV_per_atom": -2.489, "structure_is_from": "the Materials Project"}], "energy_above_that_mixture_meV_per_atom": 29}, "structure": {"cell": {"a": 8.711, "b": 4.268, "c": 16.309}, "sites": [["Ba", "4c", 0.0788, 0.25, 0.208], ["Sr", "4c", 0.2482, 0.25, 0.9559], ["Mn", "4c", 0.1234, 0.25, 0.6298], ["S", "4c", 0.1847, 0.25, 0.7741], ["S", "4c", 0.3671, 0.25, 0.5629], ["S", "4c", 0.4999, 0.25, 0.0978]], "relaxed_in": "r²SCAN+rVV10", "before_relaxation": {"source": "a calculated one from the Open Quantum Materials Database", "space_group": "Pnma", "cell": {"a": 8.891, "b": 4.288, "c": 16.326}, "sites": [["Ba", "4c", 0.0794, 0.25, 0.2087], ["Sr", "4c", 0.2579, 0.25, 0.9568], ["Mn", "4c", 0.1263, 0.25, 0.6314], ["S", "4c", 0.1826, 0.25, 0.7749], ["S", "4c", 0.3609, 0.25, 0.5627], ["S", "4c", 0.4999, 0.25, 0.0985]]}}, "notes_on_the_results": {"notes": ["DFT reaches this structure both by itself and after a learned potential has taken the relaxation's first steps. No distortion of lower symmetry was looked for, except any that an order of spins or orbitals brings, so the crystal may be unstable against one.", "Through its 7 S, Ba shares faces with 2 Ba, edges with 2 Ba, 5 Sr and 4 Mn, and corners with 4 Ba and 3 Sr. Through its 7 S, Sr shares edges with 5 Ba, 6 Sr and 3 Mn, and corners with 3 Ba and 4 Mn. Through its 4 S, Mn shares edges with 4 Ba and 3 Sr, and corners with 4 Sr and 2 Mn (Mn–S–Mn 122°).", "The formation energy is relative to bcc Ba, fcc Sr (ferromagnetic in r²SCAN+rVV10, unlike the real metal; the moments lower that metal by about 8 meV per Sr atom), antiferromagnetic δ-Mn (lower in r²SCAN+rVV10 than its usual form) and orthorhombic S₈."], "on_the_method": {"known_error": "On compounds with a large volume per atom in our tests, it missed measured formation enthalpies by 0.06 eV per atom and volumes by 1.7% on average. Its competing phases and elements may have used any of our builds. Put on one zero, their energies agreed within 0.13 meV per atom in nine of ten, but about one magnetic run in fifty ended in another state."}}, "run_times": {"relaxation_and_ground_state": ["The learned potential PET-OMat, first guess at the structure, which DFT may not use (24 atoms): 12 s on 4 vCPUs (AMD EPYC).", "r²SCAN+rVV10 single point, 5 runs (24 atoms, 16 k-points, spin-polarised): from 24 s (light settings) to 31 s on 4 vCPUs (AMD EPYC), summing to 2.3 min.", "r²SCAN+rVV10 single point, 10 runs (spin-polarised): from 10 s (24 atoms, 16 k-points, light settings) to 40 s (48 atoms, 36 k-points) on 16 vCPUs (AMD EPYC), summing to 3.2 min.", "r²SCAN+rVV10 relaxation, 3 runs (spin-polarised): from 16 s (24 atoms, 12 k-points, 4 steps) to 34 s (48 atoms, 8 k-points, 5 steps) on 16 vCPUs (AMD EPYC), summing to 77 s.", "r²SCAN+rVV10 single point with band energies, 2 runs (48 atoms, 36 k-points, spin-polarised): 73 s (bands at 20 k-points) and 92 s (bands at 34 k-points) on 16 vCPUs (AMD EPYC).", "Together these used 2.1 vCPU-hours."]}}